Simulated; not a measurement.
{"formula": "Sc3IrAl3Ge2", "space_group": "P-62m", "property": "Bader charges", "method": {"name": "r²SCAN, with Bader's analysis of the density", "program": "our DFT code", "known_error": "In our tests on over 100 crystals, our DFT code's and VASP's mean charges of an element differed by 0.01 e in the median, and by about 0.3 e at most, in perchlorates, where our DFT code's match a calculation with all the electrons."}, "notes": ["A Bader charge is not an oxidation state: in a salt it's usually smaller, and in an alloy it also counts how the atoms share the space.", "Our own script averages the atoms' charges, and gives any maximum of the density on a bond between two like atoms of a non-metal or metalloid to those atoms.", "Electrons between the atoms, as in an electride, count as an atom's unless the density has a maximum there.", "The values leave out spin–orbit coupling."], "values": {"mean_charges_e": {"Sc": 1.54, "Ir": -4.57, "Al": 1.63, "Ge": -2.47}, "mean_basin_volumes_Å3": {"Sc": 11.5, "Ir": 37.5, "Al": 8.3, "Ge": 29.9}}, "structure": {"cell": {"a": 6.665, "c": 4.074}, "sites": [["Sc", "3f", 0.4139, 0, 0], ["Ir", "1a", 0, 0, 0], ["Al", "3g", 0.7641, 0, 0.5], ["Ge", "2d", "1/3", "2/3", 0.5]], "relaxed_in": "r²SCAN", "starting_structure": "a calculated one from the Open Quantum Materials Database"}, "ground_state": {"method": "r²SCAN", "program": "our DFT code", "energy_above_hull_meV_per_atom": 0, "magnetic_order": "none"}, "run_times": {"this_property": ["Our DFT code, r²SCAN single point with Bader charges (9 atoms, 768 k-points): 34 s on 4 vCPUs (AMD EPYC)."]}}